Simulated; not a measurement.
{"formula": "ZnNpF6·3H2O", "space_group": "C2/c", "property": "magnetic ground state among collinear orders", "method": {"name": "r²SCAN+U (U = 1 eV on Np)", "program": "dft", "known_error": "Our tests don't give its error for the magnetic order of a compound of Np or Pu, and it can choose the wrong order, or give one to a crystal that really has none."}, "notes": ["The moments are spins alone, and a site's is that within a sphere whose radius is about 0.4 of its atom's shortest bond.", "The values with spin–orbit coupling rest on a further run, with no atom moved and the spins started along c. All the others leave it out. A small change in an actinide's spin doesn't show that the coupling matters little.", "The moments on neptunium are the spins alone, without the orbital moment, which opposes the spin and is usually as large or larger. The real moments on neptunium, and their order, may be quite different, or they may vanish."], "caution": "Some of these results are doubtful; see the notes after them.", "structure": {"cell": {"a": 12.112, "b": 6.928, "c": 7.898, "beta": 91.9}, "sites": [["Zn", "4c", 0.25, 0.25, 0], ["Np", "4e", 0, 0.0139, 0.25], ["O", "4e", 0, 0.3754, 0.25], ["O", "8f", 0.1801, 0.4826, 0.5717], ["H", "8f", 0.0571, 0.4541, 0.2002], ["H", "8f", 0.1458, 0.3821, 0.502], ["H", "8f", 0.2304, 0.4166, 0.6527], ["F", "8f", 0.0708, 0.1327, 0.5081], ["F", "8f", 0.1204, 0.2112, 0.8407], ["F", "8f", 0.1711, 0.1431, 0.2016]], "relaxed_in": "r²SCAN+U (U = 1 eV on Np)", "starting_structure": "a calculated one from the Open Quantum Materials Database"}, "values": {"magnetic_order": "antiferromagnetic", "kind_of_order_is_decided_in_this_method": true, "net_moment_μB_per_formula_unit": 0.0, "site_moments_μB": {"Np": [2.62, -2.62]}, "with_spin_orbit": {"sizes_of_spin_moments_μB": {"Np": 2.49}}, "without_it_on_the_same_k_points": {"sizes_of_spin_moments_μB": {"Np": 2.62}}, "list_of_orders": [{"order": "spins opposed in all of the Np–Np pairs at 3.95 Å, all at 6.93 Å and half at 6.98 Å", "energy_meV_per_magnetic_atom": -0.8}, {"order": "the ground state's order (spins opposed in all of the Np–Np pairs at 3.95 Å, none at 6.93 Å and none at 6.98 Å)", "energy_meV_per_magnetic_atom": -0.7}, {"order": "spins opposed in all of the Np–Np pairs at 3.95 Å, none at 6.93 Å and all at 6.98 Å", "energy_meV_per_magnetic_atom": -0.7}, {"order": "spins opposed in half of the Np–Np pairs at 3.95 Å, all at 6.93 Å and half at 6.98 Å", "energy_meV_per_magnetic_atom": -0.4}, {"order": "parallel spins", "energy_meV_per_magnetic_atom": 0}]}, "ground_state": {"method": "r²SCAN+U", "program": "dft", "energy_above_hull_meV_per_atom": 0}, "notes_on_the_results": {"notes": ["By their coarse meshes of k-points, the list's energies can be several meV off.", "The lowest orders that were compared lie within 1 meV per magnetic atom of each other, so in this method the crystal would order only below about 10 K, if at all, unless other pairs of spins couple more strongly.", "Spins are opposed in all of the Np–Np pairs at 3.95 Å. The spins form alternating (001) layers, 3.9 Å apart.", "This is the lowest state found from ten collinear starts. The list's distances and energies, per Np, are from rougher runs with fewer k-points, on the structure relaxed from parallel spins. With the full k-points, and relaxed only where that promised a gain, this state lies 0.7 meV per Np below parallel spins. Relaxing this order promised next to no gain, so its structure is the one to which the parallel start relaxed. The list leaves out further states, from −0.4 up.", "The electrons with a U may settle in several states, and this is the lowest that a search found in this cell."]}}